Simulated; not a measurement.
{"formula": "TiSi2", "space_group": "Cmcm", "property": "dilute substitutional solute", "of": {"solute": "Au"}, "method": {"name": "r²SCAN supercell, relaxed in a fixed cell and corrected for its strain", "program": "dft", "known_error": "In pure non-magnetic metals, plain r²SCAN missed 22 measured heats of solution by 0.13 eV on average and up to 0.5, 32 changes of volume by 0.6 Å³ and up to 3.8, with transition metals' the worst, and 18 bindings with a vacancy by 0.07 eV and up to 0.2, and all three heats at saturation were 0.3 to 0.7 eV too high; no compound was checked."}, "notes": ["One atom of Au took the place of one of Si or Ti in a supercell of 54 atoms that repeats every 9.3 Å, and the atoms were relaxed in the fixed cell. Each of three unlike sites was calculated.", "No site between the atoms was calculated. Each relaxation kept its starting symmetry, so a lower form with less would have been missed. Zero-point motion and the entropy of vibrations are left out.", "An element's sites are numbered in the order in which the structure lists them."], "values": {"replaces": "Si", "site": ["Si", "4c", 0, 0.7503, 0.25], "heat_of_solution_from_its_element_eV": 0.19, "chemical_potential_of_the_replaced_atom_for_that_heat_from_its_element_eV": -0.05, "heat_of_solution_at_saturation_eV": 0.2, "change_of_volume_Å3_per_solute_atom": 5.3}, "structure": {"cell": {"a": 3.526, "b": 13.509, "c": 3.567}, "sites": [["Ti", "4c", 0, 0.1032, 0.25], ["Si", "4c", 0, 0.4417, 0.25], ["Si", "4c", 0, 0.7503, 0.25]], "relaxed_in": "r²SCAN", "starting_structure": "a calculated one from the Materials Project"}, "ground_state": {"method": "r²SCAN", "program": "dft", "energy_above_hull_meV_per_atom": 0, "magnetic_order": "none"}, "notes_on_the_results": {"notes": ["Its heat of solution on Si2 is 0.19 eV, counted from fcc Au (space group Fm-3m). That is for the growth of the host that favours the solute most, with a chemical potential, counted from the element at 0 K, of −0.05 eV for Si, in equilibrium with solid TiSi from the Materials Project. It would be 0.63 eV on Si1 and 3.12 eV on Ti, in the growth that favours each. At saturation the heat on Si2 is 0.20 eV, with chemical potentials, counted from the elements at 0 K, of −0.01 eV for Au and −0.05 eV for Si, in equilibrium with solid TiSi from the Materials Project and solid Au₄Si from OQMD. The higher that is, the less dissolves.", "Relaxing moves the nearest atoms: 4 Si by 0.01 Å outwards on average; 4 Ti by 0.10 Å outwards on average. By the cell's stress and the host's bulk modulus, each atom of Au would swell the crystal by 5.3 Å³, or 37% of a mean atom's volume. For the fixed cell's strain, 0.01 eV has been taken off its energy there. No moment was put on the solute."]}, "run_times": {"this_property": ["Choice of a supercell: 3 s on 16 vCPUs (AMD EPYC).", "r²SCAN single point, 9 runs: from 13 s (6 atoms, 1,800 k-points) to 2.1 min (54 atoms, 200 k-points) on 16 vCPUs, summing to 8.6 min.", "r²SCAN relaxation in a fixed cell, 6 runs (54 atoms, 3×3×3 k-mesh): from 22 s (4 steps) to 47 s (7 steps) on 16 vCPUs (AMD EPYC), summing to 2.9 min.", "Together these used 3.1 vCPU-hours.", "Its runs, timed or not, include those on the perfect crystal, but not any shared ones behind its elements' energies and its competing phases."]}}